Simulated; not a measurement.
{"formula": "K3Mn2GeCl9", "space_group": "P-3m1", "property": "refractive index and optical absorption", "method": {"name": "r²SCAN+U+rVV10 by independent particles, moved to HSE06's gap, without excitons, local fields, phonons or spin–orbit coupling", "program": "dft", "known_error": "We have no test on magnets, and in our tests on 54 other crystals with direct gaps over 1.2 eV, it missed the refractive index measured below the gap by 3% on average."}, "notes": ["In a magnet one shift for all transitions is crude, and those within an ion's own shell, which colour many such crystals, are missing.", "The onsets share the error of HSE06's gap. We have no test on such magnets, and in our tests on 44 magnetic insulators of 3d metals HSE06 missed the measured gap by 0.7 eV on average.", "The remaining notes are on the crystal's structure and ground state.", "In our tests on five chlorides and bromides, the gap in r²SCAN with a U was up to 1.5 eV too narrow.", "r²SCAN+U+rVV10 can choose the wrong magnetic order, or give one to a crystal that really has none."], "structure": {"cell": {"a": 7.15, "c": 8.77}, "sites": [["K", "1a", 0, 0, 0], ["K", "2d", "1/3", "2/3", 0.3334], ["Mn", "2d", "1/3", "2/3", 0.8393], ["Ge", "1b", 0, 0, 0.5], ["Cl", "3e", 0.5, 0, 0], ["Cl", "6i", 0.1701, 0.8299, 0.6725]], "relaxed_in": "r²SCAN+U+rVV10 (U = 1.7 eV on Mn)", "starting_structure": "a calculated one from the Alexandria database"}, "values": {"refractive_index_at_long_wavelengths": 1.85, "electronic_permittivity": 3.42, "refractive_index_at_589_nm": 1.9, "refractive_index_at_589_nm_by_polarisation": {"across c": 1.91, "along c": 1.9}, "birefringence_at_long_wavelengths": 0.0, "birefringence_at_589_nm": 0.003, "abbe_number": 21, "onset_of_direct_absorption_at_1_per_μm_eV": 4.13, "onset_above_band_gap_eV": 0.35, "onset_of_direct_absorption_at_10_per_μm_eV": 4.26, "direct_absorption_at_589_nm_per_μm": 0, "efficiency_of_an_ideal_solar_cell_0.5_μm_thick_by_direct_absorption_percent": 0.0}, "ground_state": {"method": "r²SCAN+U+rVV10", "program": "dft", "energy_above_hull_meV_per_atom": 53, "magnetic_order": "antiferromagnetic"}, "notes_on_the_results": {"notes": ["Every transition is moved up by 0.70 eV, which makes the least direct gap 4.13 eV, as in HSE06. The band gap in HSE06 is 3.78 eV, and without phonons nothing is absorbed between the two.", "The transition across r²SCAN+U+rVV10's least direct gap, at H, is allowed: its Kane energy 2|p|²/m is 1.10 eV, as a mean over polarisations (1.7 across c and 0.00 along c).", "Some polarisation reaches 1 per μm at 4.13 eV, and at 4.25 eV all of them do, a spread of 0.12 eV. By axis, it is first reached at 4.13 eV across c and 4.25 eV along c.", "Up to 11 eV, the mean ε₂, smoothed by 0.1 eV, has 6 peaks, of which the lowest in energy and the most prominent are 2.1 at 4.4 eV, 3.5 at 5.1 eV, 3.1 at 6.1 eV and 4.5 at 9.9 eV."]}, "run_times": {"this_property": ["HSE06 single point with band energies (15 atoms, 18 k-points, bands at 3 k-points, spin-polarised): 80 s on 16 vCPUs (Intel Xeon).", "r²SCAN+U+rVV10 single point with independent-particle optics (15 atoms, 135 k-points, 148 bands, k·p interpolation between the k-points, spin-polarised): 92 s on 16 vCPUs (Intel Xeon).", "r²SCAN+U+rVV10 single point with independent-particle optics (15 atoms, 135 k-points, 1 k-point for the optics, 41 empty bands, spin-polarised): 53 s on 16 vCPUs (Intel Xeon).", "Together these used 60 vCPU-minutes."]}}